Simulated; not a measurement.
{"material": "amorphous Si₂₆Ge₂₄Te₂₆Se₂₄", "nominal_atomic_percent": {"Ge": 24.0, "Se": 24.0, "Si": 26.0, "Te": 26.0}, "how_its_cells_were_made": "A learned potential (a NEP) cooled 6 melts of about 100 atoms (starting temperature 1200 K) at 0.7 K/ps, under 0.3 GPa, and another, PET-MAD, annealed them. VASP, in r²SCAN+rVV10 without spin, then relaxed each glass's atoms and volume at 0 K. The melts were cooled under a load, which was chosen to bring six trial glasses near their measured densities. So fast a quench leaves more disorder than a real glass has, and the composition may really crystallise or unmix.", "cell": "Number 6 of 6. One cell's values scatter about the glass's.", "atoms_in_the_cell": {"Ge": 24, "Se": 24, "Si": 26, "Te": 26}, "structure": {"method": "A learned potential's quench, last relaxed in r²SCAN+rVV10 by our DFT code.", "cubic_cell_side_angstrom": 14.285, "positions_angstrom": {"Ge": [[5.81, 7.35, 3.39], [8.02, 9.99, 9.0], [10.67, 13.26, 3.3], [10.75, 0.49, 11.91], [7.95, 7.87, 10.35], [9.77, 11.71, 5.1], [0.69, 5.82, 10.23], [2.43, 12.81, 4.29], [7.58, 10.8, 4.35], [10.49, 10.23, 8.34], [0.11, 8.91, 7.92], [9.19, 7.49, 6.31], [0.16, 1.7, 3.49], [2.44, 13.13, 12.74], [6.53, 5.35, 4.78], [11.36, 7.42, 3.05], [7.97, 7.56, 14.08], [13.3, 6.61, 7.2], [13.61, 13.35, 0.37], [7.66, 5.71, 8.93], [10.93, 6.51, 7.93], [10.46, 0.79, 1.48], [10.69, 9.55, 5.97], [7.86, 9.81, 0.98]], "Se": [[4.29, 11.43, 9.97], [4.04, 4.85, 14.11], [4.19, 0.99, 9.52], [3.49, 5.59, 3.48], [12.28, 8.72, 1.12], [7.94, 1.25, 10.59], [3.06, 1.68, 1.47], [1.5, 12.29, 0.44], [10.92, 12.6, 8.61], [2.36, 11.61, 6.38], [2.53, 7.95, 5.99], [12.26, 2.51, 4.03], [9.01, 5.08, 4.8], [1.2, 0.98, 12.18], [4.71, 13.71, 12.97], [9.95, 1.11, 6.43], [0.57, 4.78, 1.1], [6.73, 2.53, 7.21], [9.82, 7.35, 11.76], [3.84, 7.74, 9.47], [2.14, 7.88, 0.72], [2.48, 4.52, 11.1], [7.3, 1.75, 3.68], [3.91, 4.73, 7.47]], "Si": [[8.65, 2.5, 1.97], [6.16, 2.19, 9.4], [5.68, 3.44, 3.43], [11.47, 7.24, 10.18], [1.55, 8.03, 9.74], [6.21, 4.77, 7.12], [0.15, 13.6, 3.87], [13.82, 14.18, 10.8], [9.48, 13.22, 6.97], [2.21, 11.59, 10.88], [7.3, 13.38, 10.08], [11.58, 0.49, 4.96], [3.57, 9.93, 5.42], [3.76, 2.06, 3.67], [1.25, 9.06, 2.48], [0.96, 2.56, 1.43], [8.9, 4.85, 2.42], [13.42, 10.17, 2.43], [5.05, 13.48, 10.69], [3.94, 5.43, 9.64], [14.07, 1.35, 14.08], [5.82, 4.3, 1.19], [0.76, 8.05, 4.53], [2.67, 5.71, 1.44], [7.07, 6.18, 1.61], [12.86, 12.47, 2.48]], "Te": [[10.12, 11.12, 0.36], [12.93, 5.9, 11.78], [11.95, 2.46, 13.49], [6.59, 11.88, 2.22], [1.39, 9.45, 11.89], [12.45, 12.62, 12.38], [13.35, 9.96, 5.04], [12.46, 1.52, 9.69], [6.11, 7.69, 12.23], [7.26, 2.69, 14.12], [8.38, 11.46, 11.24], [8.48, 8.55, 3.29], [0.19, 4.5, 8.09], [12.53, 9.55, 9.91], [13.51, 13.72, 6.2], [6.07, 4.42, 10.77], [5.93, 9.75, 6.23], [8.9, 13.59, 14.11], [13.74, 5.95, 4.62], [7.02, 13.19, 7.58], [3.28, 10.59, 2.91], [1.87, 2.54, 5.26], [0.84, 12.82, 9.18], [4.71, 14.07, 4.28], [9.84, 4.26, 8.72], [11.01, 5.48, 1.27]]}}, "density": {"method": "The volume that VASP's r²SCAN+rVV10 gave after the learned potential's quench.", "known_error": "It was about 4% under the measured density in 32 chalcogenide glasses and films.", "g_per_cm3": 4.38}, "thermal_conductivity": {"method": "Calculated by the harmonic theory of Allen and Feldman, in r²SCAN+rVV10 without spin, by our plane-wave PAW DFT code. That relaxed the cell's atoms again at its volume, to 0.003 eV/Å, and found its force constants by perturbation theory, at 300 eV and Γ. They were interpolated to 4×4×4 wavevectors. The long-ranged forces of the Born charges are left out in this cell, where the filled and empty levels at that k-point, which may be a defect's, lie within 0.5 eV, and the levels there are smeared by 0.05 eV. A mode's diffusivity sums its couplings to the others by the heat flux, and we gave that sum's delta function a Gaussian's standard deviation of 0.44 meV, which is four spacings of the lower half of the modes. The modes have Bose–Einstein statistics, and the structure is frozen at every temperature. Anharmonicity, the long free paths of sound waves, any electrons' heat and a film's interfaces are left out.", "known_error": "It usually reads low, and it failed its check on changes. For about 35 chalcogenide glasses and films at room temperature, it gave a median of about 0.75 of the measured value, and 0.6 to 1.15 for eight in ten. Most bulk selenides read about 0.7, as did Ge₂Sb₂Te₅, the best-measured film, while one laboratory's films and two Te-rich glasses mostly read high. It followed the changes among bulk Ge–Ga–Se glasses, but among like tellurides it did worse than assuming none. Other temperatures are unchecked, and many such glasses soften or crystallise below 600 K.", "at_300_k_w_per_m_k": 0.156, "along_x_y_and_z_at_300_k_w_per_m_k": [0.176, 0.164, 0.129], "by_temperature_w_per_m_k": {"100 K": 0.14, "150 K": 0.149, "200 K": 0.153, "250 K": 0.155, "300 K": 0.156, "400 K": 0.158, "500 K": 0.158, "600 K": 0.159}}, "run_times": ["r²SCAN+rVV10 relaxation, perturbation theory and Allen–Feldman sums in our DFT code (100 atoms): 774 s on 16 vCPUs (AMD EPYC)."]}